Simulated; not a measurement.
{"formula": "CaB3O4(OH)3·H2O", "space_group": "P2_1", "property": "effective masses", "method": {"name": "r²SCAN without spin–orbit coupling or phonons, as the bare bands' conductivity masses, averaged over each edge's carriers at 300 K", "program": "The DFT code and BoltzTraP2 26.3.1", "known_error": "We have no test on bands as narrow as its holes', whose masses depend strongly on the functional, and whose real carriers often hop as small polarons, while in our tests the electrons' masses of 12 semiconductors were 8% off HSE06's."}, "notes": ["A carrier's mass is the harmonic mean over directions.", "The distance to the next band is the least at one k-point, among the states within 0.1 eV of the edge.", "Values are capped at 50 mₑ. A heavier mass is only rough, and the interpolation's noise can make it far too light.", "Coordinates of k are in the reciprocal axes of the conventional cell.", "The remaining notes are on the crystal's structure and ground state.", "The gap in r²SCAN is typically 20 to 30% too narrow, by our tests."], "values": {"electron_mass_mₑ": 0.58, "electron_masses_by_direction_mₑ": {"along b": 0.54, "at 14° from [10−1]": 0.58, "at 8° from [101]": 0.63}, "electron_density_of_states_mass_mₑ": 0.57, "effective_density_of_conduction_states_at_300_K_per_cm3": 1.1e+19, "conduction_bottom_at": "Γ", "distance_to_the_next_conduction_band_eV": 0.95, "hole_mass_mₑ": 14, "hole_masses_by_direction_mₑ": {"at 3° from c": 7.4, "along b": 14, "at 3° from the normal to the bc plane": "over 50"}, "hole_density_of_states_mass_mₑ": 16, "effective_density_of_valence_states_at_300_K_per_cm3": 1.6e+21, "valence_top_at": "near k = (0.38, 0.05, 0.17)", "distance_to_the_next_valence_band_eV": 0.0}, "structure": {"cell": {"a": 6.063, "b": 11.202, "c": 8.726, "beta": 110.3}, "sites": [["Ca", "2a", 0.2358, 0.0015, 0.3842], ["Ca", "2a", 0.239, 0.0824, 0.8854], ["H", "2a", 0.1549, 0.7168, 0.1372], ["H", "2a", 0.178, 0.3989, 0.5613], ["H", "2a", 0.1946, 0.2674, 0.3209], ["H", "2a", 0.2017, 0.8176, 0.8279], ["H", "2a", 0.2664, 0.3255, 0.8168], ["H", "2a", 0.3627, 0.2131, 0.1682], ["H", "2a", 0.3636, 0.8759, 0.6687], ["H", "2a", 0.4775, 0.2728, 0.5396], ["H", "2a", 0.4721, 0.8186, 0.0513], ["H", "2a", 0.4686, 0.7974, 0.2805], ["B", "2a", -0.0019, 0.7438, 0.5289], ["B", "2a", 0.0008, 0.3467, 0.0279], ["B", "2a", 0.1828, 0.5116, 0.9184], ["B", "2a", 0.185, 0.5858, 0.4149], ["B", "2a", 0.3366, 0.4658, 0.212], ["B", "2a", 0.3361, 0.6255, 0.7113], ["O", "2a", 0.01, 0.7293, 0.0473], ["O", "2a", 0.0135, 0.9451, 0.0907], ["O", "2a", 0.0128, 0.1497, 0.5938], ["O", "2a", 0.0278, 0.3627, 0.5467], ["O", "2a", 0.1831, 0.5424, 0.2687], ["O", "2a", 0.1825, 0.551, 0.7709], ["O", "2a", 0.1989, 0.2164, 0.4139], ["O", "2a", 0.206, 0.8687, 0.9209], ["O", "2a", 0.224, 0.3503, 0.1636], ["O", "2a", 0.227, 0.7412, 0.6619], ["O", "2a", 0.3617, 0.5257, 0.0635], ["O", "2a", 0.3572, 0.5634, 0.5623], ["O", "2a", 0.4053, 0.276, 0.8592], ["O", "2a", 0.4003, 0.8091, 0.3665], ["O", "2a", 0.4286, 0.1329, 0.1684], ["O", "2a", 0.4285, 0.9565, 0.6677]], "relaxed_in": "r²SCAN", "starting_structure": "a calculated one from the Materials Project"}, "ground_state": {"method": "r²SCAN", "program": "dft", "energy_above_hull_meV_per_atom": 1, "magnetic_order": "none"}, "notes_on_the_results": {"notes": ["Holes, whose edge lies at a point near k = (0.38, 0.05, 0.17): 7.38 mₑ at 3° from c, 14.2 along b and 120 at 3° from the normal to the bc plane, with a harmonic mean of 14.0. Their density-of-states mass, with all bands and valleys, is 15.8 mₑ. At the edge's own wavevector, the next band lies 0.08 eV lower. Among the states within 0.1 eV of the edge, that vertical distance falls to zero."]}, "run_times": {"this_property": ["r²SCAN single point with band energies, 6 runs (68 atoms, 20 k-points): from 12 s (bands at 1 k-point) to 6.2 min (bands at 251 k-points) on 16 vCPUs, summing to 19 min.", "BoltzTraP2, band interpolation and Boltzmann transport (68 atoms, 9 bands, 504 irreducible k-points): 7 s on 4 vCPUs (AMD EPYC).", "Together these used 5.0 vCPU-hours."]}}